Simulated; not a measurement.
{"formula": "BaGa2As2O7", "space_group": "R32", "property": "band gap under pressure", "method": {"name": "r²SCAN, from cells of slightly less and more volume with the shape and atoms relaxed, at 0 K", "program": "dft", "known_error": "In our tests of r²SCAN on nine mostly stiff crystals without moments, the gap's dE/d ln V was on average 1.0 eV from the measured one and its dE/dP 7 meV per GPa, though a soft crystal's error per GPa can be many times that."}, "notes": ["The remaining notes are on the crystal's structure and ground state.", "The gap in r²SCAN is typically 20 to 30% too narrow, by our tests."], "caution": "Some of these results are doubtful; see the notes after them.", "values": {"gap_slope_with_pressure_meV_per_GPa": -7.2, "gap_slope_with_log_volume_eV": 0.46, "least_direct_gap_slope_with_log_volume_eV": -0.42, "hydrostatic_bulk_modulus_GPa": 63.8}, "structure": {"cell": {"a": 5.357, "c": 25.048}, "sites": [["Ba", "3a", 0, 0, 0], ["Ga", "6c", 0, 0, 0.4296], ["As", "6c", 0, 0, 0.2302], ["O", "3b", 0, 0, 0.5], ["O", "18f", 0.019, 0.5953, 0.9336]], "relaxed_in": "r²SCAN", "starting_structure": "a calculated one, made by putting other elements into a structure from the Materials Project or the Crystallography Open Database and relaxing it with the learned potential PET-OMat"}, "ground_state": {"method": "r²SCAN", "program": "dft", "energy_above_hull_meV_per_atom": 0, "band_gap_eV": 4.54, "magnetic_order": "none"}, "notes_on_the_results": {"notes": ["With 2% less and more volume (steps of 0.02 in ln V), and the shape and atoms relaxed, the pressure changes by +1.33 and −1.22 GPa, which is a bulk modulus of 63.8 GPa. Each 1% of volume changes a by 0.23% and c by 0.54%.", "The r²SCAN gap changes by −11 meV when squeezed and by +7 meV when stretched, so dE/d ln V is 0.46 eV and dE/dP is −7.2 meV per GPa.", "The least direct gap changes by +6 meV when squeezed and by −11 meV when stretched, so its dE/d ln V is −0.42 eV and its dE/dP is 6.6 meV per GPa. The two sides differ, so that slope is rough.", "A slope of under 1 eV in the volume is within the method's error, so even its sign is unsure."]}, "run_times": {"this_property": ["r²SCAN relaxation in a fixed cell, 5 runs (12 atoms, 196 k-points): from 7 s (1 step) to 15 s (5 steps) on 16 vCPUs (AMD EPYC), summing to 55 s.", "r²SCAN single point with band energies, 3 runs (12 atoms, 49 k-points, bands at 29 k-points): 16 to 17 s each on 4 vCPUs (AMD EPYC), summing to 50 s.", "Together these used 18 vCPU-minutes."]}}